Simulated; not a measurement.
{"stack_from_the_bottom_up": "MoSi2(110) | about 3 F atoms per nm² | MoSi2(110)", "subject": "The electrical resistance and the adhesion of a join that holds foreign atoms, such as an etch, a precursor or the air leaves, as at the floor of a via in a chip's wiring.", "series": ["Conductors on both sides of about 3 F atoms per nm² (what changes is the conductor)", "F between two crystals of MoSi2(110) (what changes is its amount)", "About 3 foreign atoms per nm² between two crystals of MoSi2(110) (what changes is their element)"], "method": {"structure": "Plane-wave PAW r²SCAN in our DFT code, at 0 K, with a smooth cutoff centred on 570 eV and no spin–orbit coupling. The slab has 119 atoms and 71 Å², with vacuum beyond it and a dipole correction. Its crystals share one plane lattice, at which each bulk was relaxed along the normal. Each lead's outer planes keep that bulk's spacing, and the upper ones move as one block. The rest was relaxed with 12 k-points in the plane and 0.2 eV of Gaussian smearing, with spin. The candidate forms were ranked without spin, and only the lowest few were tried with it.", "search": "The learned potentials PET-MAD-XS and PET-MAD proposed forms, in 1,215 relaxations and short anneals. Those varied each crystal's translation and twin, the foreign atoms' places, those of a compound's unlike atoms, and the number of each lead's atoms at its face (by whole formula units), which come from or go to its bulk. 2 of 4 independent searches ended within 0.01 J/m² of PET-MAD's lowest. r²SCAN relaxed 12 forms, and the lowest that kept both leads' crystals whole is given, whose start PET-MAD had put 0.16 J/m² over its own. The faces, their orientation and the repeat were chosen, and the foreign atoms were kept at the join and from forming a gas's molecules, so their loss wasn't tried.", "resistance": "Landauer transmission at zero bias between two semi-infinite perfect crystals, from plane-wave PAW DFT in our DFT code, in r²SCAN, PBEsol and LDA, all on one structure. The junction's potential comes from a slab of 239 atoms, with about 15 Å or more of each crystal, k-points that span 38 Å or more, a Gaussian smearing of 0.1 eV and no search for lower electronic states. Each crystal's potential comes from a bulk run of its own. The plane waves fade out smoothly around 570 eV in r²SCAN, 510 eV in PBEsol and 570 eV in LDA. The conductance per area, G, is averaged over the electrons' energies at 300 K, with the atoms at rest, and is summed over 74 inequivalent k-points in r²SCAN, on a fixed mesh of 12×12. With G₁ and G₂ the perfect crystals' ballistic conductances, the specific resistance is 1/G − (1/G₁ + 1/G₂)/2, a formula that takes the arriving electrons' directions to be randomised. G is both spins' sum, as if they mixed freely in the crystals. 1 fΩ m² is 10⁻¹⁵ Ω m².", "adhesion": "The work of separation is the least that was found for a cut at the join, with the foreign atoms free to take any place on either face, so a fast crack may need more. The leads' atoms only relax after each such move, though that can rebuild a face. None comes from or goes to the bulk on parting, so the faces keep any vacancies of the join. The potentials relaxed 695 partings, and r²SCAN their best 6. Those came from two independent searches, whose works differed by 0.02 J/m² (0.6%). They tried other places for the foreign atoms only in cuts that ran among them or within about a plane of the nearest, though then from any depth, and only relaxed the other cuts. Each half keeps the stack's plane lattice, and was shaken and relaxed by r²SCAN, with no other search for reconstructions. The energies are single points with 28 k-points and 0.15 eV of smearing, extrapolated to none, each with a search for lower electronic states, which tries other magnetic orders in r²SCAN only. PBEsol and RPBE use r²SCAN's structures, scaled evenly to their own mean volume of the two leads."}, "checks_and_errors": {"resistance": "This method missed its lab check. On sharp joins of 27 pairs of elemental metals, the main method differed from the resistances measured in cold, mostly sputtered multilayers by a factor of 1.8 on average, with 16 too high, and several off by over threefold. A magnet counted by a quarter of the sum of its two spins' resistances. Without the 4 pairs that mix most in those samples the mean factor was 1.6. Where two pairs' measurements differ by over 75%, it ordered them rightly 83% of the time. Through a layer of h-BN it was many orders of magnitude under the one measurement, whose transferred sheet may not have been in clean contact. We found no usable measurement for a conducting liner, a residue or a compound's join. As a second code, SIESTA with TBtrans repeated 88 of our smaller junctions in PBEsol, on the same structures and by the same formula. Of those, 53 had a liner or residue, and 81 were drawn at random. It gave no result on 2 more. It hadn't finished 2 more. Our DFT code's whole resistance differed from SIESTA's by a median 1.9%, and by at most 17%.", "adhesion": "Works of adhesion missed our lab check, on 12 similar pairs, nearly all with Cu. Clean cells at 0 K differed from the measurements, most of which were made hot, by 99% of their size on average (10 too high).", "our_tests_of_these_stacks": "In 12 stacks, longer leads with refined k-points moved the resistance by under 4%, but by 9% through graphene. In eight, denser k-points moved the work by under 1%. The structure is far less sure. Nearly tied forms have differed twofold in resistance. In ten such joins a repeat of 1.6 to 2 times the area, with nearly the same amount, changed the resistance by a median 11% and by up to 33%. It changed the work by a median 11% and by up to 43%, except that the weakest join's doubled. Those changes include any misses of the searches. In 12 drawn at random, a search of twice the effort from another seed ended over 0.01 J/m² lower twice and higher twice, by up to 0.09 J/m² (about 4% of a typical work). ", "limits": "A join with foreign atoms is in the lowest form that was found with the conductors' faces free to rearrange, and not as a process would leave it. Leads of one conductor are aligned or twinned, so their clean join has no ordinary grain boundary and little or no resistance, whereas two conductors' has its own. The repeat is too small for wide islands. Semilocal functionals can make an oxide or a halide conduct too well."}, "layers_in_r²SCAN": {"lower MoSi2": {"crystal": "C11b", "surface_cells": 4, "principal_strains_in_the_plane_percent": [0.0, 0.0], "strain_along_the_normal_percent": 0.0}, "F": {"atoms": {"F": 2}, "atoms_per_nm2": 2.8, "range_of_their_heights_A": 0.51}, "upper MoSi2": {"crystal": "C11b", "surface_cells": 4, "principal_strains_in_the_plane_percent": [0.0, 0.0], "strain_along_the_normal_percent": 0.0, "least_angle_between_its_closest_rows_and_those_of_the_crystal_below_deg": 0}, "the_conductor's_atoms_at_the_join_beyond_two_perfect_faces": -3}, "resistance": {"by_method": {"r²SCAN": {"specific_resistance_fOhm_m2": 65.5, "conductance_per_fOhm_m2": 0.01344, "perfect_crystal's_ballistic_conductance_per_fOhm_m2": 0.112, "percent_of_channels_reflected": 88.0, "specific_resistance_by_spin_fOhm_m2": {"up": 88.4, "down": 219}, "change_in_the_resistance_on_every_other_k_point_percent": 0.9}, "PBEsol": {"specific_resistance_fOhm_m2": 28.9, "conductance_per_fOhm_m2": 0.02692, "perfect_crystal's_ballistic_conductance_per_fOhm_m2": 0.121, "percent_of_channels_reflected": 77.8, "specific_resistance_by_spin_fOhm_m2": {"up": 41.6, "down": 87.8}, "program's_estimate_of_the_k_sum's_error_in_the_conductance_percent": 0.9}, "LDA": {"specific_resistance_fOhm_m2": 17.5, "conductance_per_fOhm_m2": 0.03886, "perfect_crystal's_ballistic_conductance_per_fOhm_m2": 0.121, "percent_of_channels_reflected": 68.0, "specific_resistance_by_spin_fOhm_m2": {"up": 32.2, "down": 38.3}, "program's_estimate_of_the_k_sum's_error_in_the_conductance_percent": 0.8}}, "range_across_methods_as_percent_of_their_mean": 128.7, "what_it_adds_to_a_via_of_10_by_10_nm_in_r²SCAN_ohm": 655, "spin": "r²SCAN's resistance is with spin, and with moments of up to 0.7 μB at or near the join. Without spin the same structure has 15.6 fΩ m² (76% less). PBEsol and LDA kept moments too, so the value without spin needn't be the truer one.", "r²SCAN_without_spin": {"specific_resistance_fOhm_m2": 15.6, "conductance_per_fOhm_m2": 0.0409, "perfect_crystal's_ballistic_conductance_per_fOhm_m2": 0.113, "percent_of_channels_reflected": 63.8, "program's_estimate_of_the_k_sum's_error_in_the_conductance_percent": 1.0, "doubts": ["Some of these results are doubtful; see the notes after them."], "notes_on_the_results": {"doubts": ["In r²SCAN: a crystal has few channels. "]}}}, "adhesion": {"the weakest cut": {"work_of_separation_J_m2": {"r²SCAN": 3.05, "PBEsol": 3.36, "RPBE": 2.51}, "F_atoms_on_each_half": {"lower": 1, "upper": 1}, "outer_layers_of_each_relaxed_half_ending_at_its_face": {"lower": "8 Si + 4 Mo / 7 Si + 4 Mo / 1 F", "upper": "8 Si + 4 Mo / 7 Si + 3 Mo / 1 F"}, "work_functions_of_the_parted_faces_in_r²SCAN_eV": {"lower half": 4.34, "upper half": 4.45}}}, "other_low_forms": [{"r²SCAN_energy_over_the_given_form_J_m2": 0.022, "r²SCAN_specific_resistance_fOhm_m2": 13.0, "spin": "Unlike the given form's, its transmission has no moments.", "doubts": ["Some of these results are doubtful; see the notes after them."], "notes_on_the_results": {"doubts": ["In r²SCAN: a crystal has few channels. "]}}, {"r²SCAN_energy_over_the_given_form_J_m2": 0.04, "r²SCAN_specific_resistance_fOhm_m2": 13.4, "spin": "Unlike the given form's, its transmission has no moments.", "doubts": ["Some of these results are doubtful; see the notes after them."], "notes_on_the_results": {"doubts": ["In r²SCAN: a crystal has few channels. "]}}], "with_copper_for_comparison": {"Cu(111) | about 3 F atoms per nm² | Cu(111)": {"specific_resistance_fOhm_m2": {"r²SCAN": 0.25, "PBEsol": 0.247, "LAK": 0.255}, "work_of_separation_J_m2": {"r²SCAN": 2.35, "PBEsol": 2.46, "RPBE": 1.5}, "notes": ["On parting, 1 Cu of the leads moved by over 1 Å (up to 2.6), and the work includes whatever that rebuilding gains."]}}, "bonds_and_charges_in_r²SCAN": {"F": {"its_atoms": {"F": {"atoms": 2, "mean_bader_charge_e": -0.94, "mean_hirshfeld_moment_muB": 0.01}}, "their_neighbours": {"F-F": {"shortest_A": 2.87}, "F-Si": {"shortest_A": 1.74, "within_2.02_A": {"for_each_atom": 1.0, "mean_A": 1.74}}, "F-Mo": {"shortest_A": 3.26}}, "the_leads'_atoms_within_its_range_of_heights": {"Si": {"atoms": 6, "mean_bader_charge_e": -0.01, "mean_hirshfeld_moment_muB": 0.02}, "Mo": {"atoms": 3, "mean_bader_charge_e": 0.21, "mean_hirshfeld_moment_muB": 0.45}}, "the_leads'_atoms_that_it_touches_beyond_that_range": {"Si": {"atoms": 2, "mean_bader_charge_e": 0.55, "mean_hirshfeld_moment_muB": 0.0}}}, "the leads' deeper relaxed planes": {"lower MoSi2": {"Si": {"atoms": 15, "mean_bader_charge_e": -0.08, "mean_hirshfeld_moment_muB": 0.0}, "Mo": {"atoms": 8, "mean_bader_charge_e": 0.16, "mean_hirshfeld_moment_muB": 0.01}}, "upper MoSi2": {"Mo": {"atoms": 8, "mean_bader_charge_e": 0.16, "mean_hirshfeld_moment_muB": 0.0}, "Si": {"atoms": 16, "mean_bader_charge_e": -0.08, "mean_hirshfeld_moment_muB": 0.0}}}, "net_bader_charge_e_per_nm2": {"F": -2.6}}, "notes": ["From the bottom up, the repeat's layers of atoms around the F are 8 Si + 4 Mo / 6 Si + 3 Mo + 2 F / 8 Si + 4 Mo, with 2.2 and 2.2 Å between their mean heights. The plane there that the fewest bonds between the leads' atoms cross has 75% as many as in the lower crystal, counting a bond as fading from 2.68 to 3.0 Å.", "On parting, 2 Si of the leads moved by over 1 Å (up to 3.2), and the work includes whatever that rebuilding gains.", "In r²SCAN, PBEsol and LDA: a crystal has few channels. ", "In LDA: some or all of the moments that the run started with faded.", "The largest moment between the leads is 0.7 μB in r²SCAN, 0.4 μB in PBEsol and 0.2 μB in LDA.", "r²SCAN found moments of up to 0.7 μB in the stack, counting the slab's far faces.", "PBEsol found moments of up to 0.4 μB in the stack, counting the slab's far faces.", "RPBE found moments of up to 0.6 μB in the stack, counting the slab's far faces."], "structure": {"about": "The relaxed slab. Its first 24 atoms and its next 24 are perfect crystal, which the lower and the upper lead continue.", "cell_A": [[9.0348, 0.0, 0.0], [4.4962, 7.8366, 0.0], [0.0, 0.0, 34.0]], "atoms_A": [["Si", 2.268, 1.314, 8.764], ["Si", 9.034, 5.232, 8.764], ["Si", 6.786, 1.314, 8.764], ["Si", 4.517, 5.232, 8.764], ["Si", 9.014, 2.604, 8.764], ["Si", 6.745, 6.523, 8.764], ["Si", 4.497, 2.604, 8.764], ["Si", 11.262, 6.523, 8.764], ["Mo", 0.0, 0.0, 8.764], ["Mo", 6.765, 3.918, 8.764], ["Mo", 4.517, 0.0, 8.764], ["Mo", 2.248, 3.918, 8.764], ["Si", 10.169, 3.273, 6.5], ["Si", 7.899, 7.191, 6.5], ["Si", 5.651, 3.273, 6.5], ["Si", 12.417, 7.191, 6.5], ["Si", 7.88, 4.564, 6.5], ["Si", 1.114, 0.645, 6.5], ["Si", 3.362, 4.564, 6.5], ["Si", 5.632, 0.645, 6.5], ["Mo", 7.9, 1.959, 6.5], ["Mo", 5.631, 5.877, 6.5], ["Mo", 3.383, 1.959, 6.5], ["Mo", 10.148, 5.877, 6.5], ["Mo", 7.899, 1.958, 24.561], ["Mo", 5.629, 5.877, 24.561], ["Mo", 3.381, 1.958, 24.561], ["Mo", 10.147, 5.877, 24.561], ["Si", 12.415, 7.19, 24.561], ["Si", 5.65, 3.272, 24.561], ["Si", 7.898, 7.19, 24.561], ["Si", 10.167, 3.272, 24.561], ["Si", 5.63, 0.645, 24.561], ["Si", 3.361, 4.563, 24.561], ["Si", 1.113, 0.645, 24.561], ["Si", 7.878, 4.563, 24.561], ["Mo", 6.764, 3.917, 26.825], ["Mo", -0.001, -0.001, 26.825], ["Mo", 2.247, 3.917, 26.825], ["Mo", 4.516, -0.001, 26.825], ["Si", 6.784, 1.313, 26.825], ["Si", 4.515, 5.231, 26.825], ["Si", 2.267, 1.313, 26.825], ["Si", 9.033, 5.231, 26.825], ["Si", 4.496, 2.604, 26.825], ["Si", 11.261, 6.522, 26.825], ["Si", 9.013, 2.604, 26.825], ["Si", 6.744, 6.522, 26.825], ["Si", 7.892, 4.489, 15.539], ["Si", 5.539, 0.592, 15.532], ["Si", 5.709, 3.224, 15.525], ["Si", 12.403, 7.266, 15.525], ["Si", 1.055, 0.694, 15.539], ["Si", 10.26, 3.326, 15.532], ["Mo", 7.899, 1.959, 15.529], ["Mo", 3.382, 1.959, 15.53], ["Mo", 10.148, 5.877, 15.53], ["Si", 8.985, 5.292, 13.323], ["Si", 2.296, 1.241, 13.323], ["Si", 4.553, 5.253, 13.204], ["Si", 6.764, 1.301, 13.297], ["Si", 6.721, 6.509, 13.54], ["Si", 9.039, 2.618, 13.297], ["Si", 11.309, 6.471, 13.338], ["Si", 4.475, 2.67, 13.338], ["Mo", 6.767, 3.91, 13.26], ["Mo", 9.029, 0.005, 13.26], ["Mo", 11.269, 3.91, 13.229], ["Mo", 4.547, 0.017, 13.218], ["Si", 7.886, 7.183, 11.054], ["Si", 10.167, 3.272, 11.056], ["Si", 12.405, 7.185, 11.037], ["Si", 5.64, 3.266, 11.037], ["Si", 1.129, 0.644, 11.046], ["Si", 7.886, 4.577, 11.046], ["Si", 5.631, 0.645, 11.054], ["Si", 3.363, 4.564, 11.02], ["Mo", 5.625, 5.874, 10.972], ["Mo", 7.9, 1.959, 11.012], ["Mo", 10.146, 5.876, 11.0], ["Mo", 3.38, 1.958, 11.0], ["Mo", 6.771, 3.911, 17.801], ["Mo", -0.003, 0.008, 17.801], ["Mo", 11.251, 3.9, 17.843], ["Mo", 4.53, 0.008, 17.832], ["Si", 6.76, 1.299, 17.764], ["Si", 4.54, 5.246, 17.523], ["Si", 2.289, 1.248, 17.724], ["Si", 8.987, 5.283, 17.724], ["Si", 4.469, 2.676, 17.739], ["Si", 11.31, 6.462, 17.739], ["Si", 9.035, 2.616, 17.764], ["Si", 6.708, 6.501, 17.86], ["Mo", 5.636, 5.881, 20.09], ["Mo", 7.899, 1.959, 20.047], ["Mo", 10.149, 5.879, 20.059], ["Mo", 3.384, 1.959, 20.059], ["Si", 5.637, 3.276, 20.019], ["Si", 12.413, 7.178, 20.019], ["Si", 10.17, 3.274, 20.008], ["Si", 7.901, 7.192, 20.044], ["Si", 3.373, 4.57, 20.011], ["Si", 5.63, 0.644, 20.007], ["Si", 7.887, 4.568, 20.028], ["Si", 1.122, 0.649, 20.028], ["Mo", -0.004, 0.003, 22.321], ["Mo", 6.766, 3.913, 22.321], ["Mo", 4.518, 0.0, 22.318], ["Mo", 2.248, 3.918, 22.313], ["Si", 4.509, 5.228, 22.3], ["Si", 6.78, 1.311, 22.281], ["Si", 9.03, 5.229, 22.29], ["Si", 2.263, 1.312, 22.29], ["Si", 11.266, 6.525, 22.283], ["Si", 4.501, 2.606, 22.283], ["Si", 6.745, 6.523, 22.282], ["Si", 9.018, 2.607, 22.282], ["F", 4.408, 5.169, 15.786], ["F", 6.853, 6.585, 15.276]]}, "run_times": ["r²SCAN relaxation of a bulk crystal, in our DFT code (3 atoms): 21 s on 8 vCPUs (AMD EPYC).", "r²SCAN relaxation of the bulk crystals on their common plane lattice, in our DFT code (3 atoms): 36 s on 8 vCPUs (AMD EPYC).", "search for the stack's forms with the learned potentials PET-MAD-XS and PET-MAD, 4 runs (119 atoms): 2,060 to 3,739 s each on 16 vCPUs (AMD EPYC).", "r²SCAN relaxation of the stack, in our DFT code, 12 runs (119 atoms): 294 to 1,115 s each on 16 vCPUs (AMD EPYC, Intel Xeon).", "r²SCAN single point of a strained bulk crystal, in our DFT code (3 atoms): 44 s on 8 vCPUs (AMD EPYC).", "r²SCAN single point, in our DFT code, 4 runs (119 atoms): 666 to 2,161 s each on 32 vCPUs (AMD EPYC, AMD EPYC 9755, Intel Xeon).", "r²SCAN relaxation of the stack, in our DFT code (119 atoms): 200 s on 32 vCPUs (AMD EPYC).", "search for the weakest cut with the learned potentials PET-MAD-XS and PET-MAD, 2 runs (119 atoms): 220 to 343 s each on 16 vCPUs (AMD EPYC, Intel Xeon).", "r²SCAN relaxation of one of the parted halves, in our DFT code, 12 runs (48 to 71 atoms): 90 to 393 s each on 16 vCPUs (AMD EPYC, Intel Xeon).", "r²SCAN single point, in our DFT code, 2 runs (48 to 71 atoms): 758 to 907 s each on 16 vCPUs (AMD EPYC).", "PBEsol relaxation of a bulk crystal, in our DFT code (3 atoms): 15 s on 16 vCPUs (AMD EPYC).", "PBEsol single point, in our DFT code, 2 runs (48 to 71 atoms): 415 to 457 s each on 16 vCPUs (AMD EPYC, Intel Xeon).", "RPBE relaxation of a bulk crystal, in our DFT code (3 atoms): 21 s on 16 vCPUs (AMD EPYC).", "RPBE single point, in our DFT code, 2 runs (48 to 71 atoms): 185 to 448 s each on 16 vCPUs (AMD EPYC).", "PBEsol single point, in our DFT code (119 atoms): 20 s on one H100.", "RPBE single point, in our DFT code (119 atoms): 23 s on one H100.", "r²SCAN transmission in our DFT code, 7 runs (239 atoms): 104 to 607 s each on one H100.", "PBEsol transmission in our DFT code, 2 runs (239 atoms): 208 to 1,231 s each on one H100.", "LDA transmission in our DFT code, 2 runs (239 atoms): 252 to 1,377 s each on one H100."]}